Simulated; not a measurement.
{"formula": "C14H12CdN6O2S2", "space_group": "P2_1/c", "property": "orbital make-up of the electronic states", "method": {"name": "r²SCAN+rVV10, with Löwdin's projections of the states", "program": "our DFT code", "known_error": "In our tests on 61 crystals, our DFT code and VASP agreed within 0.05 eV on a centre and 1 point on a share nine times in ten, but another choice of orbitals often changes a share by 10 to 60% of itself, and typically moves a centre by 0.1 eV, or by 0.3 for an early metal's d and 0.7 for a metal's p."}, "notes": ["Our DFT code projects the states on free atoms' orbitals, made orthogonal by Löwdin's method, and our own script averages over energy, so counts and shares are approximate.", "A shell's centre is the mean energy of the middle 80% of its filled states, over all its element's atoms, and its marks are the means around their 10% and 90% points. Its count includes its share of the bonds, so a formally empty shell has one too.", "In our tests against measurement (in arXiv:1505.05245 and arXiv:2007.11150), r²SCAN put the d states of Zn and Cd 1.6 to 3.2 eV too high.", "Energies are from the valence-band top, and states are counted down to −12 eV, or −17 for Cd 4d. A shell may have gaps between its marks, so its centre is a mean and needn't be a level. Weight in a distant band can pull a mark far out, and the centre too.", "The shares of the highest filled and the lowest empty state are means over any states that are degenerate with them. Those within 0.3 eV can differ, since a flatter band nearby can outweigh that state.", "The rest of the states lies in shells that aren't named, such as most elements' outer s, or in no orbital, as between the atoms. Most metals' empty p shells aren't projected on, so their neighbours' counts and shares take in part of that weight.", "The remaining notes are on the crystal's structure and ground state.", "The gap in r²SCAN+rVV10 is typically 20 to 30% too narrow, by our tests."], "caution": "Some of these results are doubtful; see the notes after them.", "structure": {"cell": {"a": 11.541, "b": 9.365, "c": 8.068, "beta": 110.66}, "sites": [["Cd", "2a", 0, 0, 0], ["C", "4e", 0.0751, 0.1659, 0.4021], ["C", "4e", 0.2159, 0.0382, 0.8388], ["C", "4e", 0.2272, 0.6822, 0.4701], ["C", "4e", 0.322, 0.0128, 0.8005], ["C", "4e", 0.3331, 0.7164, 0.4356], ["C", "4e", 0.3834, 0.6165, 0.3523], ["C", "4e", 0.5001, 0.6559, 0.3216], ["O", "4e", 0.4522, 0.2258, 0.6297], ["N", "4e", 0.0214, 0.2425, 0.9436], ["N", "4e", 0.1706, 0.5558, 0.4246], ["N", "4e", 0.4517, 0.0607, 0.2595], ["H", "4e", 0.1654, 0.1372, 0.7993], ["H", "4e", 0.1845, 0.7431, 0.0338], ["H", "4e", 0.3537, 0.095, 0.7322], ["H", "4e", 0.3772, 0.6808, 0.9735], ["H", "4e", 0.3755, 0.09, 0.2859], ["H", "4e", 0.4875, -0.0383, 0.2976], ["S", "4e", 0.151, 0.0382, 0.3467]], "relaxed_in": "r²SCAN+rVV10", "starting_structure": "a measured one from the Crystallography Open Database"}, "values": {"filled_shells": {"Cd 4d": {"electrons_per_atom": 10.0, "centre_eV": -6.79, "lower_mark_eV": -7.5, "upper_mark_eV": -5.2}, "C 2p": {"electrons_per_atom": 2.5, "centre_eV": -5.05, "lower_mark_eV": -9.4, "upper_mark_eV": -1.7}, "O 2p": {"electrons_per_atom": 4.7, "centre_eV": -3.22, "lower_mark_eV": -6.9, "upper_mark_eV": -1.1}, "N 2p": {"electrons_per_atom": 3.8, "centre_eV": -4.45, "lower_mark_eV": -9.3, "upper_mark_eV": -1.0}, "H 1s": {"electrons_per_atom": 0.6, "centre_eV": -6.67, "lower_mark_eV": -10.2, "upper_mark_eV": -3.4}, "S 3p": {"electrons_per_atom": 4.4, "centre_eV": -1.82, "lower_mark_eV": -5.9, "upper_mark_eV": -0.1}}, "shares_within_0.3_eV_of_the_valence_band_top_percent": {"S 3p": 63, "N 2p": 28, "C 2p": 3, "Cd 4d": 2, "H 1s": 1, "the rest": 3}, "shares_within_0.3_eV_of_the_conduction_band_bottom_percent": {"C 2p": 62, "N 2p": 25, "O 2p": 8, "the rest": 4}, "shares_of_the_highest_filled_state_percent": {"S 3p": 63, "N 2p": 27, "C 2p": 4, "Cd 4d": 2, "O 2p": 1, "the rest": 3}, "shares_of_the_lowest_empty_state_percent": {"C 2p": 62, "N 2p": 26, "O 2p": 8, "the rest": 4}}, "ground_state": {"method": "r²SCAN+rVV10", "program": "our DFT code", "energy_above_hull_meV_per_atom": 202, "magnetic_order": "none"}, "notes_on_the_results": {"notes": ["What a shell has below the lowest energy that is counted, as in the 2s bands of N, O and F, is left out, so its count can be short. That limit may run through a band here, so the marks and centres of H 1s may depend on it.", "The remaining notes are on the crystal's structure and ground state.", "Its volume ends 7% smaller than in the measured structure from which it began. The calculation leaves out thermal and zero-point expansion."]}, "run_times": {"this_property": ["Our DFT code, r²SCAN+rVV10 single point with density of states (74 atoms, 36 k-points, 288-point k-mesh for the density of states): 3.1 min on 16 vCPUs (AMD EPYC)."]}}